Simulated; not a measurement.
{"material": "Ruddlesden–Popper Sr₄Sn₃O₁₀, stress-free", "wanted": "its permittivity, soft modes and gap, as a capacitor's dielectric", "series": ["Ruddlesden–Popper Sr₄M₃O₁₀, stress-free: M changes", "Ruddlesden–Popper Srₙ₊₁SnₙO₃ₙ₊₁, stress-free: n changes", "Ruddlesden–Popper A₄Sn₃O₁₀, stress-free: A changes"], "method": "Plane-wave PAW DFT in VASP 6.6.1 (a patched build, r10), at 0 K and without spin, in a neutral periodic cell, Sr₈Sn₆O₂₀. It has a cutoff of 600 eV, mostly the GW potentials, a correction for Pulay stress, and 16 k-points, moved a quarter of a step off Γ. The learned potential PET-MAD searched for distortions from 34 shaken starts, and PBEsol relaxed its lowest 3 minima and went on from the lowest. Each functional relaxed the atoms and the lattice itself, and went on downhill wherever a vibration at Γ was unstable, alone or with a strain, whose stiffness was taken from the learned potential. So only distortions with this cell's period were tried. Force constants are by central differences: along all 99 directions in PBEsol, and along the soft and polar ones (17 in r²SCAN+rVV10 and 17 in the LDA) in the others, with PBEsol's between the rest. Optical permittivities and Born charges are by perturbation theory, which VASP doesn't have for meta-GGAs. So each permittivity that is labelled r²SCAN+rVV10 has that functional's structure and forces, but PBEsol's optical part and Born charges on that structure. For fields of 1 MV/cm, the atoms are relaxed at fixed strain under the field's forces on their zero-field Born charges, with the symmetry that the field leaves. Gaps are on a finer mesh through Γ. A hybrid's is for the r²SCAN+rVV10 structure, as PBEsol's gap there plus the hybrid's change from it on a coarse mesh. The dielectric-dependent hybrid is PBE0 with its share of exact exchange set to 1 over PBEsol's mean optical permittivity there.", "definitions": "Permittivities are relative and at fixed strain, for one domain with classical ions at 0 K, and have no part from moving walls, hopping defects or carriers. a, b and c are the conventional axes of the ideal Ruddlesden–Popper structure, as this cell deforms them. Where it shears them, values along a, b and c are along the three perpendicular directions that lie nearest to them. A mean is a third of the trace. A numerical range is for every force constant being 0.1 eV/Å² stiffer or softer, and a permittivity is given as over a value where a direction that carries a dipole is too flat to resolve. The permittivity between two fields is the change in electric displacement over the change in field, each applied to the relaxed cell. An axis's soft mode is the lowest transverse vibration that gives at least a tenth of the ions' permittivity along it, or else the one that gives most. Where several give about a tenth, a slight change in the forces can change which that is. A negative frequency is an imaginary one. A polar distortion is one that allows a polarisation which the ions on their ideal sites wouldn't, and may be only a dopant's off-centring. Shifts are from the nearest ideal sites, less the anions' mean shift. Their polarisation has no part from the electrons, and includes that of the atoms that move around a dopant or vacancy, which isn't ferroelectricity. Space groups hold within 0.012 Å, and coordinations are Hoppe's effective ones. A cell's framework is the bonds of the cations on Sn's sites, up to 1.3 times each one's mean length. The cell counts as its phase while it keeps most of the ideal framework's bonds, gains few others, and keeps roughly its shape, so it may be tilted, distorted, or rebuilt around a dopant.", "known_errors": ["Against measurements, where the first method is judged by marks that were set beforehand. In these checks alone, a cell with any polar distortion counts as having a 1/ε of 0, since none of the measured crystals is ferroelectric.", "1/ε of zirconates, hafnates, scandates and like perovskites at room temperature, in r²SCAN+rVV10, PBEsol and the LDA: 22 values are off by a mean 10%, 13% and 11%, or with signs −2.5%, −8% and −2.3% (mark 20%). That passes.", "1/ε between undoped oxides or their axes, in r²SCAN+rVV10, PBEsol and the LDA: 20 changes are off by 23%, 24% and 26% of their mean size (mark 50%); the sign is right in 20, 20 and 20 of 20 (mark 80%). That passes. Scored again afterwards, with each polar cell's own permittivity: 20 changes are off by 24%, 26% and 26% of their mean size; the sign is right in 20, 19 and 20 of 20.", "The permittivity in a field has no check against measurements for such oxides.", "Undoped oxides' soft modes at room temperature, in r²SCAN+rVV10, PBEsol and the LDA: 11 values are off by a mean 17%, 27% and 15%, or with signs −14%, −27% and −9% (mark 15%). That misses.", "Undoped oxides' lattice constants at room temperature, in r²SCAN+rVV10, PBEsol and the LDA: 12 values are off by a mean 0.2%, 0.3% and 1.2%, or with signs −0.2%, −0.3% and −1.2% (mark 0.5%). That passes.", "Undoped oxides' optical permittivity, which for the first method is PBEsol's on its structure, in r²SCAN+rVV10, PBEsol and the LDA: 7 values are off by a mean 15%, 16% and 15%, or with signs 15%, 16% and 15% (mark 10%). That misses.", "Undoped oxides' gaps, mostly optical ones, in HSE06, the dielectric-dependent hybrid, r²SCAN+rVV10, PBEsol and the LDA: 18 values are off by a mean 8%, 6%, 29%, 42% and 40%, or with signs −2.6%, 3.0%, −29%, −42% and −40% (mark 10%); 11 changes are off by 38%, 20%, 38%, 48% and 43% of their mean size (mark 50%); the sign is right in 10, 11, 10, 9 and 10 of 11 (mark 80%). That passes.", "A ferroelectric cell's permittivity is that of one frozen domain. So a dopant or strain that makes it more polar can lower it here, and yet raise it at room temperature, by bringing the Curie point nearer. No such permittivity has a check against measurements.", "A finer k-mesh moved a soft mode's force constant by up to 0.1 eV/Å² in rutile, anatase and SrTiO₃, which is about 3% of a permittivity of 100, and 30% of one of 1,000. Equivalent axes can differ by as much. Four cases were repeated whole on finer meshes, which moved their gaps by under 1%.", "In the first 63 repeats in Quantum ESPRESSO, with other potentials, PBEsol's 1/ε differed by a median 3%. Soft crystals differed more: KTaO₃'s permittivity was about 330 here and 2,500 there, and BaO's 109 and 75.", "The learned potential slightly favours polar forms. Of the first 135 cells that were searched again from another seed, two ended lower, by 1 and 4 meV per formula unit. "], "static_permittivity_along_a_b_c": {"r²SCAN+rVV10": [17.3, 17.3, 13.4], "PBEsol": [17.7, 17.7, 14.3], "LDA": [16.6, 16.6, 13.7]}, "mean_static_permittivity": {"r²SCAN+rVV10": 16.0, "PBEsol": 16.6, "LDA": 15.7}, "principal_static_permittivities": {"r²SCAN+rVV10": [13.4, 14.9, 19.7], "PBEsol": [14.3, 15.7, 19.7], "LDA": [13.7, 14.7, 18.6]}, "optical_permittivity_along_a_b_c": {"PBEsol": [4.27, 4.27, 4.24], "LDA": [4.18, 4.18, 4.17]}, "along b (the most polarisable axis in PBEsol)": {"static_permittivity's_numerical_range": {"r²SCAN+rVV10": [16.9, 17.7], "PBEsol": [17.3, 18.1], "LDA": [16.3, 17.0]}, "permittivity_between_fields_of_±1_MV_per_cm": {"r²SCAN+rVV10": 17.3, "PBEsol": 17.7, "LDA": 16.6}, "polarisation_gained_in_each_field_uC_per_cm2": {"r²SCAN+rVV10": [1.44, 1.44], "PBEsol": [1.48, 1.48], "LDA": [1.39, 1.39]}, "energy_stored_in_each_field_J_per_cm3": {"r²SCAN+rVV10": [0.72, 0.72], "PBEsol": [0.74, 0.74], "LDA": [0.69, 0.69]}}, "soft_mode_along_a_b_c_per_cm": {"r²SCAN+rVV10": [127, 127, 154], "PBEsol": [227, 227, 151], "LDA": [234, 234, 158]}, "its_share_of_the_ions'_permittivity": {"r²SCAN+rVV10": [0.16, 0.16, 0.16], "PBEsol": [0.1, 0.1, 0.22], "LDA": [0.09, 0.09, 0.21]}, "the_cell's_lowest_and_highest_optical_vibration_per_cm": {"PBEsol": [66, 715]}, "gap_eV": {"r²SCAN+rVV10": 2.99, "PBEsol": 2.27, "LDA": 2.54, "HSE06": 3.97, "dielectric-dependent hybrid": 4.58}, "dielectric-dependent_hybrid's_share_of_exact_exchange": 0.237, "space_group": {"r²SCAN+rVV10": "P2_1/c", "PBEsol": "P2_1/c", "LDA": "P2_1/c"}, "a_b_c_A": {"r²SCAN+rVV10": [4.045, 4.045, 28.727], "PBEsol": [4.057, 4.057, 28.689], "LDA": [4.016, 4.016, 28.427]}, "angles_deg": {"r²SCAN+rVV10": [90.2, 90.2, 90.2], "PBEsol": [90.3, 90.3, 90.0], "LDA": [90.4, 90.4, 90.0]}, "volume_per_formula_unit_A3": {"r²SCAN+rVV10": 235.02, "PBEsol": 236.04, "LDA": 229.19}, "mean_polar_shift_of_Sn_along_a_b_c_A": {"r²SCAN+rVV10": [0.0, 0.0, 0.0], "PBEsol": [0.0, 0.0, 0.0], "LDA": [0.0, 0.0, 0.0]}, "mean_angle_at_the_anions_that_join_octahedra_deg": {"r²SCAN+rVV10": 159.9, "PBEsol": 157.2, "LDA": 157.1}, "what_explains_them_in_r²SCAN+rVV10": {"by_element": {"Sr": {"mean_bond_A": 2.653, "shortest_bond_A": 2.421, "coordination": 7.7, "largest_shift_A": 0.15, "mean_PBEsol_born_charge_along_a_b_c_e": [2.46, 2.46, 2.59]}, "Sn": {"mean_bond_A": 2.054, "shortest_bond_A": 2.043, "coordination": 6.0, "largest_shift_A": 0.08, "mean_PBEsol_born_charge_along_a_b_c_e": [4.28, 4.28, 3.98]}, "O": {"largest_shift_A": 0.39, "mean_PBEsol_born_charge_along_a_b_c_e": [-2.27, -2.27, -2.23]}}, "framework's_bonds": {"ideal": 36, "lost": 0, "new": 0}, "valence_edge": {"over_the_mean_potential_at_the_oxygen_cores_eV": 121.69, "elements'_shares": {"O": 0.95}}, "conduction_edge": {"over_the_mean_potential_at_the_oxygen_cores_eV": 124.68, "elements'_shares": {"O": 0.47, "Sn": 0.46, "Sr": 0.07}}}, "run_times": ["a search with the learned potential PET-MAD, 3 runs (16 to 34 atoms): 47 to 116 s each on 16 vCPUs (AMD EPYC, Intel Xeon).", "PBEsol relaxation in VASP, 4 runs (34 atoms): 454 to 608 s each on 32 vCPUs (AMD EPYC, Intel Xeon).", "PBEsol forces on displaced atoms in VASP, 5 runs (34 atoms): 1,083 to 1,701 s each on 32 vCPUs (AMD EPYC, Intel Xeon).", "r²SCAN+rVV10 relaxation in VASP, 2 runs (34 atoms): 1,101 to 2,138 s each on 32 vCPUs (AMD EPYC, Intel Xeon).", "PBEsol permittivity and Born charges by perturbation theory in VASP, 2 runs (34 atoms): 2,681 to 6,987 s each on 32 vCPUs (AMD EPYC, Intel Xeon).", "r²SCAN+rVV10 forces on displaced atoms in VASP, 5 runs (34 atoms): 936 to 1,435 s each on 32 vCPUs (AMD EPYC, Intel Xeon).", "r²SCAN+rVV10 relaxation under constant forces in VASP (34 atoms): 1,277 s on 32 vCPUs (Intel Xeon).", "r²SCAN+rVV10 levels on a fine mesh in VASP (34 atoms): 391 s on 32 vCPUs (Intel Xeon).", "PBEsol relaxation under constant forces in VASP (34 atoms): 449 s on 32 vCPUs (AMD EPYC).", "PBEsol levels on a fine mesh in VASP, 2 runs (34 atoms): 203 to 281 s each on 32 vCPUs (AMD EPYC, Intel Xeon).", "LDA relaxation in VASP (34 atoms): 961 s on 32 vCPUs (AMD EPYC).", "LDA forces on displaced atoms in VASP, 3 runs (34 atoms): 317 to 875 s each on 32 vCPUs (AMD EPYC).", "LDA permittivity and Born charges by perturbation theory in VASP (34 atoms): 3,769 s on 32 vCPUs (Intel Xeon).", "LDA relaxation under constant forces in VASP (34 atoms): 397 s on 32 vCPUs (AMD EPYC).", "LDA levels on a fine mesh in VASP (34 atoms): 149 s on 32 vCPUs (Intel Xeon).", "HSE06 single point in VASP, 3 runs (16 to 34 atoms): 338 to 1,056 s each on 32 vCPUs (AMD EPYC, Intel Xeon).", "dielectric-dependent hybrid single point in VASP (34 atoms): 1,364 s on 32 vCPUs (AMD EPYC).", "PBEsol relaxation in VASP, 4 runs (16 to 20 atoms): 122 to 254 s each on 16 vCPUs (AMD EPYC, Intel Xeon).", "PBEsol forces on displaced atoms in VASP, 3 runs (16 to 20 atoms): 356 to 1,072 s each on 16 vCPUs (AMD EPYC).", "r²SCAN+rVV10 relaxation in VASP, 2 runs (16 to 20 atoms): 648 to 925 s each on 16 vCPUs (AMD EPYC).", "PBEsol permittivity and Born charges by perturbation theory in VASP, 2 runs (16 to 20 atoms): 752 to 2,349 s each on 16 vCPUs (AMD EPYC).", "r²SCAN+rVV10 forces on displaced atoms in VASP, 4 runs (16 to 20 atoms): 715 to 982 s each on 16 vCPUs (AMD EPYC).", "LDA relaxation in VASP, 2 runs (16 to 20 atoms): 261 to 299 s each on 16 vCPUs (AMD EPYC).", "LDA forces on displaced atoms in VASP, 3 runs (16 to 20 atoms): 158 to 669 s each on 16 vCPUs (AMD EPYC, Intel Xeon).", "PBEsol levels on a fine mesh in VASP, 2 runs (16 to 20 atoms): 141 to 277 s each on 16 vCPUs (AMD EPYC, Intel Xeon)."]}